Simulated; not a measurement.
{"material": "amorphous Ge₃₆Si₁₄Se₅₀", "nominal_atomic_percent": {"Ge": 36.0, "Se": 50.0, "Si": 14.0}, "how_its_cells_were_made": "A learned potential (a NEP) cooled 6 melts of about 100 atoms (starting temperature 1200 K) at 0.7 K/ps, under 0.3 GPa, and another, PET-MAD, annealed them. VASP, in r²SCAN+rVV10 without spin, then relaxed each glass's atoms and volume at 0 K. The melts were cooled under a load, which was chosen to bring six trial glasses near their measured densities. So fast a quench leaves more disorder than a real glass has, and the composition may really crystallise or unmix.", "cell": "Number 2 of 6. One cell's values scatter about the glass's.", "atoms_in_the_cell": {"Ge": 36, "Se": 50, "Si": 14}, "structure": {"method": "A learned potential's quench, last relaxed in r²SCAN+rVV10 by our DFT code.", "cubic_cell_side_angstrom": 14.031, "positions_angstrom": {"Ge": [[9.01, 11.04, 3.94], [8.59, 5.51, 5.08], [10.22, 9.69, 5.61], [8.66, 9.09, 7.52], [6.78, 12.17, 10.31], [12.77, 10.42, 8.29], [3.46, 7.31, 11.44], [5.75, 5.88, 7.58], [7.28, 7.25, 11.04], [7.08, 2.06, 6.54], [9.38, 13.41, 4.47], [6.67, 10.65, 4.28], [1.59, 4.8, 0.13], [5.54, 8.96, 0.11], [0.56, 2.82, 5.66], [9.68, 0.79, 2.39], [11.21, 13.39, 6.1], [6.9, 4.96, 10.11], [10.15, 4.48, 8.55], [7.21, 13.55, 5.77], [13.9, 10.55, 4.48], [13.02, 1.88, 7.54], [9.01, 8.77, 10.12], [12.42, 8.07, 8.97], [5.83, 8.84, 2.79], [6.27, 12.2, 7.8], [5.0, 8.03, 6.32], [10.75, 0.77, 8.18], [13.44, 10.19, 2.02], [12.92, 7.56, 1.93], [13.19, 5.03, 2.47], [6.49, 10.01, 6.65], [7.29, 1.62, 10.93], [12.07, 1.49, 3.18], [3.23, 4.5, 7.63], [12.12, 11.11, 6.07]], "Se": [[8.52, 3.71, 14.02], [5.52, 4.53, 1.63], [8.34, 2.62, 3.5], [3.78, 7.16, 0.1], [9.5, 2.57, 6.82], [12.94, 12.62, 1.62], [2.32, 3.79, 9.81], [3.81, 2.07, 3.5], [11.88, 6.58, 7.17], [3.27, 8.68, 7.85], [1.93, 11.59, 5.21], [2.95, 2.18, 6.66], [12.26, 3.69, 4.33], [13.15, 0.08, 4.79], [0.12, 7.06, 13.77], [1.04, 5.2, 6.38], [5.63, 12.79, 4.1], [0.42, 6.98, 9.63], [6.27, 4.37, 5.62], [5.43, 8.65, 10.67], [10.89, 13.46, 12.63], [1.72, 5.0, 2.73], [5.87, 2.19, 8.77], [10.97, 7.53, 10.74], [8.94, 10.4, 11.92], [4.85, 13.61, 11.17], [9.53, 10.19, 1.75], [7.43, 7.26, 13.6], [5.37, 4.45, 11.99], [8.28, 6.69, 7.37], [2.25, 9.5, 11.93], [10.76, 6.89, 0.91], [8.99, 3.62, 10.64], [13.38, 3.47, 0.41], [0.6, 13.7, 12.49], [8.63, 13.85, 9.96], [12.77, 10.47, 12.45], [0.98, 10.84, 8.79], [2.97, 13.16, 1.47], [4.02, 12.97, 7.51], [0.39, 8.5, 5.63], [6.26, 0.86, 0.9], [11.09, 11.78, 9.3], [2.93, 2.14, 13.73], [12.71, 3.7, 9.26], [7.66, 7.11, 3.18], [0.47, 0.44, 8.81], [10.99, 7.79, 4.35], [1.83, 9.85, 1.71], [4.08, 7.92, 4.09]], "Si": [[2.34, 1.72, 8.85], [10.9, 11.45, 11.56], [4.28, 0.44, 9.2], [1.91, 8.55, 13.92], [4.08, 1.12, 1.42], [9.67, 8.06, 2.5], [12.85, 12.56, 13.4], [6.67, 5.03, 13.73], [1.72, 9.93, 6.78], [1.45, 0.48, 0.39], [1.6, 2.76, 3.36], [13.6, 5.5, 8.15], [0.06, 1.74, 1.81], [7.13, 2.89, 1.61]]}}, "density": {"method": "The volume that VASP's r²SCAN+rVV10 gave after the learned potential's quench.", "known_error": "It was about 4% under the measured density in 32 chalcogenide glasses and films.", "g_per_cm3": 4.18}, "thermal_conductivity": {"method": "Calculated by the harmonic theory of Allen and Feldman, in r²SCAN+rVV10 without spin, by our plane-wave PAW DFT code. That relaxed the cell's atoms again at its volume, to 0.003 eV/Å, and found its force constants by perturbation theory, at 300 eV and Γ. They were interpolated to 4×4×4 wavevectors. The long-ranged forces of the Born charges are left out in this cell, and the levels there are smeared by 0.05 eV. A mode's diffusivity sums its couplings to the others by the heat flux, and we gave that sum's delta function a Gaussian's standard deviation of 0.47 meV, which is four spacings of the lower half of the modes. The modes have Bose–Einstein statistics, and the structure is frozen at every temperature. Anharmonicity, the long free paths of sound waves, any electrons' heat and a film's interfaces are left out.", "known_error": "It usually reads low, and it failed its check on changes. For about 35 chalcogenide glasses and films at room temperature, it gave a median of about 0.75 of the measured value, and 0.6 to 1.15 for eight in ten. Most bulk selenides read about 0.7, as did Ge₂Sb₂Te₅, the best-measured film, while one laboratory's films and two Te-rich glasses mostly read high. It followed the changes among bulk Ge–Ga–Se glasses, but among like tellurides it did worse than assuming none. Other temperatures are unchecked, and many such glasses soften or crystallise below 600 K.", "at_300_k_w_per_m_k": 0.174, "along_x_y_and_z_at_300_k_w_per_m_k": [0.203, 0.189, 0.13], "by_temperature_w_per_m_k": {"100 K": 0.154, "150 K": 0.165, "200 K": 0.17, "250 K": 0.173, "300 K": 0.174, "400 K": 0.175, "500 K": 0.176, "600 K": 0.177}, "notes_on_the_results": {"cautions": ["Its response to a field was very uneven, or off by over 10% by the program's estimate, so it was run again without the field."]}}, "run_times": ["r²SCAN+rVV10 relaxation, perturbation theory with a field and Allen–Feldman sums in our DFT code (100 atoms): 898 s on 16 vCPUs (AMD EPYC).", "r²SCAN+rVV10 relaxation, perturbation theory and Allen–Feldman sums in our DFT code (100 atoms): 681 s on 16 vCPUs (AMD EPYC)."]}